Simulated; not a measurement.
{"formula": "MgMn3Cl8", "space_group": "R-3m", "property": "relaxed structure and formation energy", "method": {"name": "r²SCAN+U+rVV10 (U = 1.7 eV on Mn)", "program": "dft", "known_error": "On oxides and halides with a U in our tests, it missed measured formation enthalpies by 0.03 eV per atom and volumes by 2% on average. Its competing phases and elements may have used any of our builds. Put on one zero, their energies agreed within 0.13 meV per atom in nine of ten, but about one magnetic run in fifty ended in another state."}, "notes": ["A learned potential took the relaxation's first steps, and DFT finished it. No distortion of lower symmetry was looked for, except any that an order of spins or orbitals brings, so the crystal may be unstable against one.", "The hull is built from a list of measured and predicted phases of these elements, in the same method. Most of those were relaxed by a learned potential and then loosely by DFT, which in a few left the potential's cell as it was.", "The energies of the metals with a U, and of O₂, F₂ and Cl₂, each have a shift that is fitted to measured formation enthalpies.", "A label such as Cl1 counts that element's sites, in the structure's order.", "The formation energy is relative to hcp Mg, Mn's fitted energy and Cl₂'s fitted energy.", "Its gap is called direct or indirect in the zone of the magnetic cell, which is twice as large as the crystal's primitive cell and folds its bands.", "In our tests on five chlorides and bromides, the gap in r²SCAN with a U was up to 1.5 eV too narrow.", "r²SCAN+U+rVV10 can choose the wrong magnetic order, or give one to a crystal that really has none."], "structure": {"cell": {"a": 7.35, "c": 17.452}, "sites": [["Mg", "3a", 0, 0, 0], ["Mn", "9e", 0.5, 0, 0], ["Cl", "6c", 0, 0, 0.2536], ["Cl", "18h", 0.1645, 0.8355, 0.0792]], "relaxed_in": "r²SCAN+U+rVV10 (U = 1.7 eV on Mn)", "before_relaxation": {"source": "a calculated one from the Alexandria database", "space_group": "C2/m", "cell": {"a": 12.819, "b": 7.402, "c": 7.806, "beta": 123.72}, "sites": [["Mg", "2a", 0, 0, 0], ["Mn", "2b", 0, 0.5, 0], ["Mn", "4e", 0.25, 0.25, 0], ["Cl", "4i", 0.2375, 0, 0.2126], ["Cl", "4i", 0.2611, 0, 0.786], ["Cl", "8j", 0.0107, 0.248, 0.7872]]}}, "values": {"formation_energy_eV_per_atom": -1.764, "energy_above_hull_meV_per_atom": 1, "band_gap_eV": 4.07, "gap_is_direct": true, "least_direct_gap_eV": 4.07, "density_g_per_cm3": 2.88, "volume_Å3_per_atom": 22.68, "magnetic_order": "antiferromagnetic", "kind_of_order_is_decided_in_this_method": true, "net_moment_μB_per_formula_unit": 0.0, "dimensions_of_bonding": 2, "is_polar": false, "nearest_neighbours_Å": {"Mg–Cl": 2.51, "Mn–Cl": 2.54}, "neighbours": {"Mg": "6 Cl at 2.51 Å [MgCl₆ octahedron]", "Mn": "6 Cl at 2.54 Å [MnCl₆ octahedron, angles 86 to 94°]", "Cl1": "3 Mn at 2.54 Å", "Cl2": "1 Mg at 2.51 Å and 2 Mn at 2.54 Å"}, "shortest_distances_of_other_pairs_Å": {"Mg–Mn": 3.68, "Mn–Mn": 3.68}, "lowest_mixture_of_other_formulas": [{"formula": "MnCl2", "space_group": "R-3m", "share_of_atoms": 0.75, "formation_energy_eV_per_atom": -1.635, "structure_is_from": "the Materials Project"}, {"formula": "MgCl2", "space_group": "R-3m", "share_of_atoms": 0.25, "formation_energy_eV_per_atom": -2.155, "structure_is_from": "the Materials Project"}], "energy_above_that_mixture_meV_per_atom": 1}, "notes_on_the_results": {"notes": ["The crystal's relaxation began in space group C2/m with 12 atoms in the primitive cell, and ended within 0.03 Å of the higher symmetry of space group R-3m.", "Through its 6 Cl, Mg shares edges with 6 Mn. Through its 6 Cl, Mn shares edges with 2 Mg and 4 Mn.", "The strongest bonds, judged by their lengths, form layers, and the shortest contact between those is Cl–Cl at 3.69 Å.", "No other structure of this formula was found to lie lower.", "Occupations of the d shells' natural orbitals, out of 1 for each spin, with U = 1.7 eV on Mn: Mn, majority 1.00 × 5 and minority 0.10 × 2, 0.02 × 3."]}, "run_times": {"relaxation_and_ground_state": ["The learned potential PET-OMat, first guess at the structure, which DFT may not use (12 atoms): 10 s on 4 vCPUs (AMD EPYC).", "r²SCAN+U+rVV10 single point, 6 runs (12 atoms, spin-polarised): from 15 s (24 k-points, light settings) to 22 s (36 k-points) on 4 vCPUs (Intel Xeon), summing to 1.8 min.", "r²SCAN+U+rVV10 single point, 11 runs (spin-polarised, light settings): from 4 s (24 atoms, 15 k-points) to 22 s (24 atoms, 36 k-points) on 16 vCPUs, summing to 87 s.", "r²SCAN+U+rVV10 relaxation, 8 runs (spin-polarised): from 8 s (12 atoms, 36 k-points, 2 steps) to 27 s (24 atoms, 18 k-points, 6 steps) on 16 vCPUs, summing to 2.1 min.", "r²SCAN+U+rVV10 single point with band energies, 2 runs (24 atoms, 72 k-points, spin-polarised): 14 s (bands at 11 k-points) and 30 s (bands at 52 k-points) on 16 vCPUs (AMD EPYC).", "Together these used 77 vCPU-minutes."]}}